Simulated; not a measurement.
{"formula": "BaZnOSe", "space_group": "Cmcm", "property": "electric field gradients and quadrupole couplings", "method": {"name": "r²SCAN", "program": "dft", "known_error": "In our tests on 74 crystals, 83 quadrupole couplings of various elements lay typically 10% from the measured ones, and within 25% four times in five, though small ones can be far off."}, "notes": ["The gradients are for atoms at rest. Vzz is the tensor's principal value of largest size. A coupling is the size of eQVzz/h, for the isotope's tabulated quadrupole moment Q (Stone, IAEA, INDC(NDS)-0833, 2021).", "The remaining notes are on the crystal's structure and ground state.", "The gap of an oxide of Zn, Cd, In or tetravalent Sn in r²SCAN is often half the real one."], "caution": "Some of these results are doubtful; see the notes after them.", "structure": {"cell": {"a": 4.081, "b": 13.257, "c": 6.187}, "sites": [["Ba", "4c", 0, 0.3977, 0.25], ["Zn", "4c", 0, 0.0932, 0.25], ["O", "4a", 0, 0, 0], ["Se", "4c", 0, 0.6934, 0.25]], "relaxed_in": "r²SCAN", "starting_structure": "a calculated one from the Open Quantum Materials Database"}, "values": {"sites": {"Ba": {"Vzz_1e21_V_per_m2": 6.17, "asymmetry": 0.84, "isotope": "137Ba", "quadrupole_coupling_size_MHz": 35.2, "highest_NQR_line_MHz": 19.6}, "Zn": {"Vzz_1e21_V_per_m2": -1.44, "asymmetry": 0.96, "Vzz_axis": "along c", "isotope": "67Zn", "quadrupole_coupling_size_MHz": 4.25, "highest_NQR_line_MHz": 1.13}, "O": {"Vzz_1e21_V_per_m2": 7.1, "asymmetry": 0.03, "isotope": "17O", "quadrupole_coupling_size_MHz": 4.4, "highest_NQR_line_MHz": 1.32}, "Se": {"Vzz_1e21_V_per_m2": -16.6, "asymmetry": 0.72}}}, "ground_state": {"method": "r²SCAN", "program": "dft", "energy_above_hull_meV_per_atom": 25, "magnetic_order": "none"}, "notes_on_the_results": {"notes": ["Where the asymmetry is near 1, Vzz's sign and axis say little.", "The remaining notes are on the crystal's structure and ground state.", "The crystal's relaxation began in space group Pnma with 16 atoms in the primitive cell, and ended within 0.03 Å of the higher symmetry of space group Cmcm."]}, "run_times": {"this_property": ["r²SCAN single point with electric field gradients (8 atoms, 216 k-points): 12 s on 4 vCPUs (AMD EPYC)."]}}